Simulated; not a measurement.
{"formula": "LaNi2Al5", "space_group": "Immm", "property": "orbital make-up of the electronic states", "method": {"name": "r²SCAN, with Löwdin's projections of the states", "program": "our DFT code", "known_error": "In our tests on 61 crystals, our DFT code and VASP agreed within 0.05 eV on a centre and 1 point on a share nine times in ten, but another choice of orbitals often changes a share by 10 to 60% of itself, and typically moves a centre by 0.1 eV, or by 0.3 for an early metal's d and 0.7 for a metal's p."}, "notes": ["Our DFT code projects the states on free atoms' orbitals, made orthogonal by Löwdin's method, and our own script averages over energy, so counts and shares are approximate.", "A shell's centre is the mean energy of the middle 80% of its filled states, over all its element's atoms, and its marks are the means around their 10% and 90% points. Its count includes its share of the bonds, so a formally empty shell has one too.", "Energies are from the Fermi level, and states are counted down to −12 eV, or −17 for La 5d and Al 3p. A shell may have gaps between its marks, so its centre is a mean and needn't be a level. Weight in a distant band can pull a mark far out, and the centre too.", "Densities of states are of both spins, and are converged to about 5%, except beside narrow peaks and in dips. Those at the Fermi level are averaged over about 0.1 eV, so beside a steep edge they take in its tail.", "The rest of the states lies in shells that aren't named, such as most elements' outer s, or in no orbital, as between the atoms. Most metals' empty p shells aren't projected on, so their neighbours' counts and shares take in part of that weight.", "The d shell of La is wide enough to take in part of the neighbours' states, so its weight in the filled states and at the Fermi level can be too high.", "The f shell of La is empty in the free atom, so its count is mixed in from other states, and its weight in the filled states and at the Fermi level depends much on the projection."], "values": {"filled_shells": {"La 5d": {"electrons_per_atom": 2.2, "centre_eV": -2.4, "lower_mark_eV": -6.0, "upper_mark_eV": -0.5}, "La 4f": {"electrons_per_atom": 0.2, "centre_eV": -1.56, "lower_mark_eV": -4.2, "upper_mark_eV": -0.2}, "Ni 3d": {"electrons_per_atom": 8.9, "centre_eV": -2.45, "lower_mark_eV": -3.6, "upper_mark_eV": -1.3}, "Al 3p": {"electrons_per_atom": 2.2, "centre_eV": -3.5, "lower_mark_eV": -7.6, "upper_mark_eV": -0.8}}, "states_at_the_fermi_level_per_eV_per_atom": 0.31, "mean_states_per_eV_per_atom_in_ranges_from_the_fermi_level": {"−1.5 to 0 eV": 0.52, "−0.3 to 0 eV": 0.3, "0 to 0.3 eV": 0.33, "0 to 1.5 eV": 0.31}, "shares_at_the_fermi_level_percent": {"Al 3p": 42, "Ni 3d": 24, "La 5d": 17, "La 4f": 3, "the rest": 14}, "states_at_the_fermi_level_per_eV_per_atom_of_its_element": {"La 5d": 0.42, "La 4f": 0.085, "Ni 3d": 0.29, "Al 3p": 0.21}}, "structure": {"cell": {"a": 4.012, "b": 7.001, "c": 9.684}, "sites": [["La", "2a", 0, 0, 0], ["Ni", "4j", 0.5, 0, 0.2654], ["Al", "2d", 0.5, 0, 0.5], ["Al", "8l", 0, 0.189, 0.3388]], "relaxed_in": "r²SCAN", "starting_structure": "a calculated one from the Materials Project"}, "ground_state": {"method": "r²SCAN", "program": "our DFT code", "energy_above_hull_meV_per_atom": 0, "magnetic_order": "none"}, "notes_on_the_results": {"notes": ["Within 1.5 eV of the Fermi level the density of states, per eV and atom and averaged over about 0.1 eV, is highest (0.86) at the lower end of that range. Within 1.5 eV of the Fermi level it is lowest (0.26) at +0.70 eV."]}, "run_times": {"this_property": ["Our DFT code, r²SCAN single point with density of states (8 atoms, 10×10×10 k-mesh, 19×19×19 k-mesh for the density of states): 22 s on 16 vCPUs (AMD EPYC)."]}}